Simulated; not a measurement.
{"formula": "Y2Au6Ga", "space_group": "P-3m1", "property": "optical response and colour of a metal", "method": {"name": "r²SCAN", "program": "dft", "known_error": "In our tests on 21 metals, its reflectance near 633 nm missed the measured one by 4 percentage points in the median, but by 19 to 28 in copper, TiN and AuAl₂, and in an earlier test by 38 in VN."}, "notes": ["The spectrum is that of independent particles, without local fields or spin–orbit coupling. The free electrons' damping isn't calculated, but taken as 0.1 eV. The transitions between bands are smeared by 0.1 eV, and their lifetimes, which would smooth peaks and dips, are left out.", "A reflectance is a flat surface's at normal incidence, and the colour is that of its mirror reflection in daylight. They and ε are means over polarisations. The film is free-standing and has that mean ε, and the sunlight is AM1.5G. The sphere is far smaller than the wavelength, and a value for a range is a mean over photon energy.", "r²SCAN puts the filled d bands of Au too high, so any transitions from them begin too low, in a true metal by some tenths of an eV.", "The lowest plasmon is taken as the first energy at which ε₁ rises through zero with an ε₂ under 2, or under 5 if that zero is sharp. The strongest peak of energy loss can lie far higher. Over 8 eV ε₁ often grazes zero, so the plasmon can be many eV wide, and another zero could have counted. Its energy hasn't been tested against measurement."], "values": {"unscreened_plasma_energy_of_free_electrons_eV": 4.76, "least_unscreened_plasma_energy_over_polarisations_eV": 4.23, "polarisation_of_plasmon_and_onset": "across c", "lowest_plasmon_eV": 11.3, "interband_onset_eV": null, "reflectance_percent": {"450 nm": 60, "550 nm": 73, "633 nm": 72, "650 nm": 71}, "permittivity_at_633_nm": {"ε1": -16, "ε2": 19}, "interband_ε2": {"0.5 eV": 92, "0.75 eV": 82, "1 eV": 53, "1.25 eV": 33, "1.5 eV": 24, "2 eV": 17, "3 eV": 5.0, "5 eV": 7.7}, "plasmonic_quality_−ε1/ε2_at_633_nm": 0.84, "colour_CIELAB": {"L*": 88, "a*": -4, "b*": 10, "C*": 11}, "sunlight_absorbed_by_an_opaque_piece_percent": 29, "daylight_through_a_10_nm_film_percent": 29, "width_of_hyperbolic_range_eV": 0.0, "absorption_of_a_small_sphere_in_water_um2_per_um3": {"400 to 700 nm": 27, "700 to 1350 nm": 3.6}, "mean_interband_ε2_from_800_to_2500_nm": 54}, "structure": {"cell": {"a": 6.256, "c": 5.346}, "sites": [["Y", "2d", "1/3", "2/3", 0.1778], ["Au", "6i", 0.1827, 0.8173, 0.6927], ["Ga", "1a", 0, 0, 0]], "relaxed_in": "r²SCAN", "starting_structure": "a guess, made by putting other elements into a known structure and scaling its cell"}, "ground_state": {"method": "r²SCAN", "program": "dft", "energy_above_hull_meV_per_atom": 51, "magnetic_order": "none"}, "notes_on_the_results": {"notes": ["The free electrons' plasma energy is 4.76 eV (5.0 across c and 4.2 along c). The plasmon is given for light polarised across c, where the crystal conducts best. That polarisation's ε₁ first rises through zero at 3.53 eV, but with an ε₂ of 6.1 that is too damped to count as a plasmon. The lowest zero that is sharp, or has little loss, is the plasmon at 11.30 eV.", "Up to 8 eV, the mean ε₂ of the transitions between bands has a local peak of 8.4 at 4.5 eV. For light polarised across c, the ε₂ of the transitions between bands is already over 1 at 0.3 eV, the lowest energy that is looked at, so no onset is given. A clear window, in which it stays under 1 just above the plasmon, is looked for only where the plasmon lies under 5 eV.", "At 633 nm, depending on the polarisation, it reflects 73% across c and 69% along c, a contrast of 4 points.", "Between 0.5 and 5 eV, a small sphere of it in water absorbs with its most prominent peak at 3.04 eV, where its cross-section for each volume is 62 μm² per μm³ and ε is −3.1 + 4.9i for the polarisation that absorbs most. The sphere's plasmon needs ε₁ near −3.5 and a small ε₂.", "From 4.11 eV to 4.60 eV, ε₁ is negative for one polarisation and positive for another, and that is the widest of several such stretches. But to count as hyperbolic it has to be larger in size than ε₂ in both, and no such range is 0.05 eV wide. Within that stretch it comes nearest at 4.44 eV, where ε is −0.61 + 7.6i across c and 1.8 + 10i along c."]}, "run_times": {"this_property": ["r²SCAN single point with independent-particle optics (9 atoms, 384 k-points, 140 bands, k·p interpolation between the k-points): 2.7 min on 4 vCPUs (Intel Xeon)."]}}